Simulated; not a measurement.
{"formula": "C16H17NO4", "space_group": "P2_1", "property": "electric field gradients and quadrupole couplings", "method": {"name": "r²SCAN+rVV10", "program": "dft", "known_error": "In our tests on 74 crystals, 83 quadrupole couplings of various elements lay typically 10% from the measured ones, and within 25% four times in five, though small ones can be far off."}, "notes": ["The gradients are for atoms at rest. Vzz is the tensor's principal value of largest size. A coupling is the size of eQVzz/h, for the isotope's tabulated quadrupole moment Q (Stone, IAEA, INDC(NDS)-0833, 2021). A site's number counts its element's sites in the structure's order.", "Our tests had no ²H, and no ¹⁴N in a molecule. Where water or a CH₃, NH₃ or NH₄ group turns, a measured coupling is an average, and can be far smaller.", "The remaining notes are on the crystal's structure and ground state.", "In a crystal of molecules, the gap in r²SCAN+rVV10 was typically 35 to 45% narrower than by G₀W₀ in our tests."], "caution": "Some of these results are doubtful; see the notes after them.", "structure": {"cell": {"a": 6.676, "b": 8.521, "c": 11.991, "beta": 91.22}, "sites": [["C", "2a", -0.0075, 0, 0.1609], ["C", "2a", 0.0161, 0.9496, 0.8761], ["C", "2a", 0.0818, 0.0776, 0.2629], ["C", "2a", 0.1239, 0.8743, 0.9744], ["C", "2a", 0.1055, 0.4782, 0.4656], ["C", "2a", 0.157, 0.9757, 0.0772], ["C", "2a", 0.1598, 0.5715, 0.3761], ["C", "2a", 0.2476, 0.3845, 0.52], ["C", "2a", 0.2785, 0.0912, 0.2835], ["C", "2a", 0.3469, 0.906, 0.1309], ["C", "2a", 0.357, 0.5699, 0.3391], ["C", "2a", 0.4335, 0.6812, 0.2539], ["C", "2a", 0.4442, 0.3824, 0.4833], ["C", "2a", 0.4392, 0.0274, 0.2096], ["C", "2a", 0.4623, 0.8617, 0.0263], ["C", "2a", 0.4981, 0.4736, 0.3932], ["H", "2a", -0.047, 0.4817, 0.4951], ["H", "2a", -0.0221, 0.1258, 0.3225], ["H", "2a", 0.0462, 0.8814, 0.8007], ["H", "2a", 0.0836, 0.3904, 0.8179], ["H", "2a", 0.0512, 0.7632, 0.9943], ["H", "2a", 0.0489, 0.6474, 0.3368], ["H", "2a", 0.127, 0.5731, 0.8752], ["H", "2a", 0.1445, 0.443, 0.1094], ["H", "2a", 0.197, 0.1254, 0.8301], ["H", "2a", 0.1537, 0.721, 0.1862], ["H", "2a", 0.2033, 0.0915, 0.0472], ["H", "2a", 0.2081, 0.3145, 0.5917], ["H", "2a", 0.3296, 0.1513, 0.3585], ["H", "2a", 0.3492, 0.9745, 0.6357], ["H", "2a", 0.4385, 0.4768, 0.7405], ["H", "2a", 0.4448, 0.809, 0.4748], ["H", "2a", 0.4956, 0.6225, 0.8394], ["O", "2a", 0.0646, 0.1101, 0.862], ["O", "2a", 0.3302, 0.8389, 0.941], ["O", "2a", 0.3603, 0.3449, 0.9852], ["O", "2a", 0.3836, 0.2047, 0.752], ["N", "2a", 0.2982, 0.761, 0.1912]], "relaxed_in": "r²SCAN+rVV10", "starting_structure": "a measured one from the Crystallography Open Database"}, "values": {"sites": {"C1": {"Vzz_1e21_V_per_m2": 0.76, "asymmetry": 0.58}, "C2": {"Vzz_1e21_V_per_m2": 3.8, "asymmetry": 0.36}, "C3": {"Vzz_1e21_V_per_m2": 2.39, "asymmetry": 0.65}, "C4": {"Vzz_1e21_V_per_m2": 5.02, "asymmetry": 0.15}, "C5": {"Vzz_1e21_V_per_m2": 3.01, "asymmetry": 0.11}, "C6": {"Vzz_1e21_V_per_m2": -0.91, "asymmetry": 0.82}, "C7": {"Vzz_1e21_V_per_m2": 3.12, "asymmetry": 0.12}, "C8": {"Vzz_1e21_V_per_m2": 3.45, "asymmetry": 0.03}, "C9": {"Vzz_1e21_V_per_m2": 2.55, "asymmetry": 0.66}, "C10": {"Vzz_1e21_V_per_m2": 2.83, "asymmetry": 0.55}, "C11": {"Vzz_1e21_V_per_m2": 2.22, "asymmetry": 0.63}, "C12": {"Vzz_1e21_V_per_m2": 3.46, "asymmetry": 0.43}, "C13": {"Vzz_1e21_V_per_m2": 3.05, "asymmetry": 0.09}, "C14": {"Vzz_1e21_V_per_m2": 1.05, "asymmetry": 0.76}, "C15": {"Vzz_1e21_V_per_m2": -3.69, "asymmetry": 0.92}, "C16": {"Vzz_1e21_V_per_m2": 3.27, "asymmetry": 0.12}, "H1": {"Vzz_1e21_V_per_m2": 2.86, "asymmetry": 0.06, "isotope": "2H", "quadrupole_coupling_size_MHz": 0.198, "highest_NQR_line_MHz": 0.151}, "H2": {"Vzz_1e21_V_per_m2": 2.87, "asymmetry": 0.06, "isotope": "2H", "quadrupole_coupling_size_MHz": 0.198, "highest_NQR_line_MHz": 0.152}, "H3": {"Vzz_1e21_V_per_m2": 2.65, "asymmetry": 0.08, "isotope": "2H", "quadrupole_coupling_size_MHz": 0.183, "highest_NQR_line_MHz": 0.141}, "H4": {"Vzz_1e21_V_per_m2": 2.69, "asymmetry": 0.03, "isotope": "2H", "quadrupole_coupling_size_MHz": 0.186, "highest_NQR_line_MHz": 0.141}, "H5": {"Vzz_1e21_V_per_m2": 2.59, "asymmetry": 0.05, "isotope": "2H", "quadrupole_coupling_size_MHz": 0.179, "highest_NQR_line_MHz": 0.136}, "H6": {"Vzz_1e21_V_per_m2": 2.86, "asymmetry": 0.08, "isotope": "2H", "quadrupole_coupling_size_MHz": 0.198, "highest_NQR_line_MHz": 0.152}, "H7": {"Vzz_1e21_V_per_m2": 2.74, "asymmetry": 0.04, "isotope": "2H", "quadrupole_coupling_size_MHz": 0.19, "highest_NQR_line_MHz": 0.144}, "H8": {"Vzz_1e21_V_per_m2": 2.62, "asymmetry": 0.08, "isotope": "2H", "quadrupole_coupling_size_MHz": 0.181, "highest_NQR_line_MHz": 0.14}, "H9": {"Vzz_1e21_V_per_m2": 3.45, "asymmetry": 0.14, "isotope": "2H", "quadrupole_coupling_size_MHz": 0.239, "highest_NQR_line_MHz": 0.187}, "H10": {"Vzz_1e21_V_per_m2": 2.9, "asymmetry": 0.23, "isotope": "2H", "quadrupole_coupling_size_MHz": 0.201, "highest_NQR_line_MHz": 0.162}, "H11": {"Vzz_1e21_V_per_m2": 2.51, "asymmetry": 0.03, "isotope": "2H", "quadrupole_coupling_size_MHz": 0.174, "highest_NQR_line_MHz": 0.131}, "H12": {"Vzz_1e21_V_per_m2": 2.84, "asymmetry": 0.04, "isotope": "2H", "quadrupole_coupling_size_MHz": 0.196, "highest_NQR_line_MHz": 0.149}, "H13": {"Vzz_1e21_V_per_m2": 2.88, "asymmetry": 0.07, "isotope": "2H", "quadrupole_coupling_size_MHz": 0.199, "highest_NQR_line_MHz": 0.153}, "H14": {"Vzz_1e21_V_per_m2": 2.89, "asymmetry": 0.05, "isotope": "2H", "quadrupole_coupling_size_MHz": 0.199, "highest_NQR_line_MHz": 0.152}, "H15": {"Vzz_1e21_V_per_m2": 2.74, "asymmetry": 0.01, "isotope": "2H", "quadrupole_coupling_size_MHz": 0.189, "highest_NQR_line_MHz": 0.143}, "H16": {"Vzz_1e21_V_per_m2": 2.87, "asymmetry": 0.06, "isotope": "2H", "quadrupole_coupling_size_MHz": 0.198, "highest_NQR_line_MHz": 0.152}, "H17": {"Vzz_1e21_V_per_m2": 2.65, "asymmetry": 0.04, "isotope": "2H", "quadrupole_coupling_size_MHz": 0.183, "highest_NQR_line_MHz": 0.139}, "O1": {"Vzz_1e21_V_per_m2": -15.9, "asymmetry": 0.99, "isotope": "17O", "quadrupole_coupling_size_MHz": 9.82, "highest_NQR_line_MHz": 2.6}, "O2": {"Vzz_1e21_V_per_m2": 14.0, "asymmetry": 0.47, "isotope": "17O", "quadrupole_coupling_size_MHz": 8.69, "highest_NQR_line_MHz": 2.51}, "O3": {"Vzz_1e21_V_per_m2": -14.9, "asymmetry": 0.06, "isotope": "17O", "quadrupole_coupling_size_MHz": 9.25, "highest_NQR_line_MHz": 2.77}, "O4": {"Vzz_1e21_V_per_m2": -15.4, "asymmetry": 0.35, "isotope": "17O", "quadrupole_coupling_size_MHz": 9.53, "highest_NQR_line_MHz": 2.79}, "N": {"Vzz_1e21_V_per_m2": -7.44, "asymmetry": 0.46, "Vzz_axis": "at 89° to the line to its nearest atom, an H", "isotope": "14N", "quadrupole_coupling_size_MHz": 3.68, "highest_NQR_line_MHz": 3.18}}}, "ground_state": {"method": "r²SCAN+rVV10", "program": "dft", "energy_above_hull_meV_per_atom": 190, "magnetic_order": "none"}, "notes_on_the_results": {"notes": ["By Löwdin's projections, N's p orbital along the axis of Vzz holds 1.61 electrons, and the two across it 1.24 each on average. These counts move charge from anions to cations, so they compare only between sites with like neighbours, and to about 0.03 electron. In our tests such counts followed large changes of a gradient, but not always those of about 10%.", "Where the asymmetry is near 1, Vzz's sign and axis say little.", "The remaining notes are on the crystal's structure and ground state.", "Its volume ends 8% smaller than in the measured structure from which it began. The calculation leaves out thermal and zero-point expansion."]}, "run_times": {"this_property": ["r²SCAN+rVV10 single point with electric field gradients (76 atoms, 72 k-points): 25 s on 16 vCPUs (AMD EPYC).", "r²SCAN+rVV10 single point (76 atoms, 72 k-points): 2.1 min on 16 vCPUs (Intel Xeon).", "Together these used 41 vCPU-minutes."]}}